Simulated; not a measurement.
{"formula": "BaMgSe2", "space_group": "Cmcm", "property": "dielectric response", "method": {"name": "r²SCAN perturbation theory for the field, and r²SCAN+rVV10 finite displacements for the vibrations, at 0 K", "program": "dft", "known_error": "In our tests against measurements, in r²SCAN, electronic permittivities of main-group and closed-shell compounds were typically 4% too high (65 crystals)."}, "notes": ["The indices and the reflectance, at normal incidence, hold well below the gap and above the vibrations, and the polarisability is by Clausius and Mossotti's relation. A single permittivity is a mean over directions, and the single index and the reflectance follow from the mean electronic permittivity. The principal indices are listed lowest first, and the birefringence is their spread.", "Tensors have x along a and y in the plane of a and b, and a Born tensor is that of the atom at its site's listed position, with a row for each direction of the field. An element's sites are numbered in the structure's order.", "The listed frequencies are harmonic, at Γ and transverse, with each degenerate set given once, and a negative one is imaginary. Stability away from Γ wasn't calculated.", "The remaining notes are on the crystal's structure and ground state.", "The gap in r²SCAN+rVV10 is typically 20 to 30% too narrow, by our tests."], "structure": {"cell": {"a": 4.306, "b": 14.663, "c": 7.44}, "sites": [["Ba", "4c", 0, 0.3818, 0.25], ["Mg", "4c", 0, 0.1177, 0.25], ["Se", "4a", 0, 0, 0], ["Se", "4c", 0, 0.7117, 0.25]], "relaxed_in": "r²SCAN+rVV10", "starting_structure": "a calculated one, made by putting other elements into a structure from the Materials Project or the Crystallography Open Database and relaxing it with the learned potential PET-OMat"}, "values": {"static_permittivity": null, "electronic_permittivity": 4.89, "ionic_permittivity": null, "refractive_index": 2.21, "principal_refractive_indices": [2.195, 2.216, 2.226], "birefringence": 0.031, "reflectance_below_the_gap": 0.142, "electronic_polarisability_Å3_per_formula_unit": 15.8, "static_permittivity_tensor": null, "electronic_permittivity_tensor": [[4.96, 0, 0], [0, 4.91, 0], [0, 0, 4.82]], "born_charges_e": [{"site": "Ba", "mean": 2.63, "tensor": [[2.74, 0, 0], [0, 2.71, 0], [0, 0, 2.43]]}, {"site": "Mg", "mean": 1.95, "tensor": [[1.98, 0, 0], [0, 2.04, 0], [0, 0, 1.82]]}, {"site": "Se1", "mean": -2.28, "tensor": [[-1.97, 0, 0], [0, -2.33, -0.12], [0, -0.21, -2.56]]}, {"site": "Se2", "mean": -2.29, "tensor": [[-2.75, 0, 0], [0, -2.42, 0], [0, 0, -1.7]]}], "infrared_active_frequencies_cm-1": [-34, 88, 95, 109, 110, 111, 143, 180, 269, 274, 322], "permittivity_that_each_adds": null, "other_optical_frequencies_cm-1": [51, 73, 80, 80, 83, 98, 132, 257, 279, 323], "highest_polar_longitudinal_frequency_cm-1": 352}, "ground_state": {"method": "r²SCAN+rVV10", "program": "dft", "energy_above_hull_meV_per_atom": 28, "magnetic_order": "none"}, "notes_on_the_results": {"notes": ["The static permittivity is too unsure to count as a result. A vibration at Γ is imaginary, at 34i cm⁻¹, so in r²SCAN+rVV10 the crystal would distort, unless zero-point motion or heat holds it. The ions' response holds only at a minimum. Moving the atoms along the vibration at 34i cm⁻¹ would lower the space group to Cmc2_1. From the electrons and the real vibrations alone, the static permittivity would be 10.1 along a, 10.1 along b and 8.53 along c, with a mean of 9.60. That leaves out a polar vibration that came out imaginary or at zero, so a real crystal's value may be far higher for a field along that vibration's dipole.", "The lowest optical vibration's kinetic energy is 76% Se and 24% Ba, and the highest one's 93% Mg.", "By site, the lowest vibration's kinetic energy is 66% Se2 and 24% Ba.", "The structure's symmetry forbids piezoelectricity."]}, "run_times": {"this_property": ["r²SCAN+rVV10 finite-difference Γ-point phonons with their ground state (8 atoms, 60 k-points): 21 s on 16 vCPUs (AMD EPYC).", "r²SCAN DFPT permittivity and Born charges with their ground state (8 atoms, 60 k-points, further k-points of its own for the field's response): 19 s on 16 vCPUs (AMD EPYC).", "Together these used 11 vCPU-minutes."]}}